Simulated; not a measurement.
{"formula": "Sn2SeS3", "space_group": "R-3m", "property": "band gap", "method": {"name": "HSE06, without phonons or spin–orbit coupling, but for the values that name the coupling", "program": "dft", "known_error": "In our tests on 150 semiconductors to which it gave 1 to 4 eV, HSE06 missed the measured gap by 0.3 eV on average, and was up to about 1 eV too narrow in ionic ones."}, "notes": ["The change that spin–orbit coupling makes to the gap is from HSE06 made self-consistent with it.", "In our tests on 16 gaps under 4 eV, HSE06 with the coupling was 0.2 eV narrower than measured on average, and it can be 1 eV narrower in an ionic crystal.", "Coordinates of k are in the reciprocal axes of the conventional cell."], "structure": {"cell": {"a": 7.4, "c": 18.388}, "sites": [["Sn", "3a", 0, 0, 0], ["Sn", "9e", 0.5, 0, 0], ["Se", "6c", 0, 0, 0.2453], ["S", "18h", 0.1662, 0.8338, 0.5879]], "relaxed_in": "r²SCAN+rVV10", "starting_structure": "a calculated one from the Alexandria database"}, "values": {"band_gap_eV": 1.63, "gap_type": "direct", "valence_top_at": "Γ", "conduction_bottom_at": "Γ", "least_direct_gap_eV": 1.63, "band_gap_with_spin_orbit_eV": 1.53, "least_direct_gap_with_spin_orbit_eV": 1.53}, "ground_state": {"method": "r²SCAN+rVV10", "program": "dft", "energy_above_hull_meV_per_atom": 8, "band_gap_eV": 1.1, "band_gap_with_spin_orbit_eV": 1.05, "magnetic_order": "none"}, "notes_on_the_results": {"notes": ["The valence bands are as high at a point near k = (0.32, 0.32, 0), to within 0.01 eV."]}, "run_times": {"this_property": ["HSE06 single point with band energies, 2 runs (12 atoms, bands at 1 k-point): 15 s (16 k-points) and 24 s (4×4×4 k-mesh) on 16 vCPUs (AMD EPYC).", "HSE06+SOC single point with band energies (12 atoms, 16 k-points, bands at 1 k-point): 61 s on 16 vCPUs (AMD EPYC).", "Together these used 27 vCPU-minutes."]}}